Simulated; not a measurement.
{"formula": "SrSnS2", "space_group": "P2_1/c", "property": "lattice thermal conductivity", "of": {"temperature_K": 300}, "method": {"name": "the phonons' Boltzmann equation with three-phonon, four-phonon and isotope scattering, and wave-like tunnelling between branches, on forces from r²SCAN+rVV10", "program": "The DFT code, phono3py 4.13 and FourPhonon 1.3, with our own scripts for the force constants", "known_error": "In our test of r²SCAN near 300 K on 44 crystals that are bonded in three dimensions, it lay typically 13% above single crystals' measured values and 50% above polycrystals', and one in ten was off by a factor of 2."}, "notes": ["The crystal is taken as perfectly ordered, and any mixing of its elements on one kind of site, as in a solid solution, would usually lower the conductivity, and greatly if their masses differ widely.", "The conductivity is a mean over directions, for the perfect lattice as it is at 0 K, whether or not that survives to this temperature.", "The force constants were fitted to the forces in 86 randomly displaced supercells, with Born charges found by perturbation theory with r²SCAN.", "The strongest bonds set the cubic forces' share, which says little of a loosely held atom.", "The carriers' medians are weighted by the heat that each mode carries, and that of the free path needn't be the product of the other two. These medians follow whichever modes still carry the heat, so more scattering can raise them.", "Branches are counted from the lowest at each wavevector.", "The phonons' mesh has 405 wavevectors, and a listed mode's share of the heat is that of all its equivalent wavevectors together. The modes nearest Γ also stand for the longer waves that the mesh misses, so their shares, and those of the lowest frequencies, depend on the mesh.", "Tunnelling between branches is in the conductivity, and is left out of the shares of the heat and of the medians.", "An element's sites are numbered in the order in which the structure lists them.", "Wavevectors q are in the reciprocal axes of the conventional cell.", "The values leave out spin–orbit coupling.", "The remaining notes are on the crystal's structure and ground state.", "The gap in r²SCAN+rVV10 is typically 20 to 30% too narrow, by our tests."], "values": {"conductivity_W_per_m_K": 2.4, "conductivity_by_axis_W_per_m_K": {"a": 2.7, "b": 1.6, "c": 2.8}, "principal_conductivities_W_per_m_K": [1.6, 2.4, 3.0], "isotopically_pure_conductivity_W_per_m_K": 2.4, "conductivity_in_100_nm_grains_W_per_m_K": 1.8, "conductivity_by_axis_within_one_100_nm_grain_W_per_m_K": {"a": 2.1, "b": 1.2, "c": 2.2}, "frequency_below_which_heat_is_carried_in_100_nm_grains_cm-1": {"50%": 53, "90%": 137}, "percent_of_heat_by_the_lowest_three_branches_in_100_nm_grains": 47, "lattice_thermal_diffusivity_mm2_per_s": 1.6, "isochoric_heat_capacity_MJ_per_m3_K": 1.5, "heat_carriers": {"median_free_path_nm": 17, "median_speed_km_per_s": 1.7, "median_lifetime_ps": 10, "percent_of_heat_capacity_that_carries_half_the_heat": 2.1}, "frequency_below_which_heat_is_carried_cm-1": {"50%": 43, "90%": 127}, "percent_of_heat_by_frequency_cm-1": {"0 to 25": 20, "25 to 50": 37, "50 to 75": 16, "75 to 100": 10, "100 to 125": 6, "125 to 150": 5, "150 to 175": 0, "175 to 200": 0, "200 to 225": 2, "over 225": 3}, "percent_of_heat_by_branch": {"1": 22, "2": 21, "3": 15, "4": 3, "5": 4, "6": 3, "7 to 48": 32}, "modes_that_carry_the_most_heat": [{"branch": 2, "at": "q = (0, 1/5, 0)", "equivalent_wavevectors": 2, "frequency_cm-1": 12, "speed_km_per_s": 2.1, "lifetime_ps": 170, "percent_of_heat": 3.0}, {"branch": 2, "at": "q = (0, 0, 1/9)", "equivalent_wavevectors": 2, "frequency_cm-1": 12, "speed_km_per_s": 2.0, "lifetime_ps": 140, "percent_of_heat": 2.3}, {"branch": 3, "at": "q = (1/9, 1/5, 0)", "equivalent_wavevectors": 4, "frequency_cm-1": 31, "speed_km_per_s": 3.7, "lifetime_ps": 18, "percent_of_heat": 1.7}, {"branch": 3, "at": "q = (1/9, 0, 0)", "equivalent_wavevectors": 2, "frequency_cm-1": 29, "speed_km_per_s": 4.5, "lifetime_ps": 20, "percent_of_heat": 1.7}, {"branch": 1, "at": "q = (1/9, 1/5, 0)", "equivalent_wavevectors": 4, "frequency_cm-1": 15, "speed_km_per_s": 1.9, "lifetime_ps": 64, "percent_of_heat": 1.6}, {"branch": 3, "at": "q = (0, 0, 1/9)", "equivalent_wavevectors": 2, "frequency_cm-1": 29, "speed_km_per_s": 4.4, "lifetime_ps": 18, "percent_of_heat": 1.5}, {"branch": 1, "at": "q = (0, 0, 1/9)", "equivalent_wavevectors": 2, "frequency_cm-1": 12, "speed_km_per_s": 1.9, "lifetime_ps": 86, "percent_of_heat": 1.3}, {"branch": 2, "at": "q = (1/9, 0, 0)", "equivalent_wavevectors": 2, "frequency_cm-1": 11, "speed_km_per_s": 1.8, "lifetime_ps": 85, "percent_of_heat": 1.2}], "heat_capacity_weighted_anharmonic_linewidth_percent_of_frequency": 1.9, "cubic_forces_at_classical_thermal_displacements_percent_of_harmonic": 23, "four_phonon_percent_of_heat_carrying_phonons_scattering": 6, "tunnelling_percent_of_conductivity": 6}, "structure": {"cell": {"a": 5.94, "b": 11.751, "c": 5.986, "beta": 95.4}, "sites": [["Sr", "4e", 0.0451, 0.1226, 0.2617], ["Sn", "4e", 0.4688, 0.6265, 0.7041], ["S", "4e", 0.097, 0.1236, 0.7663], ["S", "4e", 0.4479, 0.6543, 0.1357]], "relaxed_in": "r²SCAN+rVV10", "starting_structure": "a calculated one from the Open Quantum Materials Database"}, "ground_state": {"method": "r²SCAN+rVV10", "program": "dft", "energy_above_hull_meV_per_atom": 0, "magnetic_order": "none"}, "notes_on_the_results": {"notes": ["The direction of the lowest principal value lies along b.", "The conductivity would be 7% higher without four-phonon scattering, and 1% lower in the relaxation-time approximation.", "Our own correction for the longest sound waves, which phono3py's mesh samples poorly, gives 10% of the conductivity.", "The grains' walls are taken to scatter every phonon. The conductivity in grains includes 0.14 W/(m K) of tunnelling, which was calculated again with the walls' scattering added to the modes' widths. The values by axis within one grain include tunnelling.", "Tunnelling isn't calculated again for the mean values without four-phonon scattering and with one isotope of each element, but is held at 0.14 W/(m K).", "By the fitted force constants, the lowest optical mode at Γ is 34 cm⁻¹, moving the atoms mostly along a, with 43% of its kinetic energy on Sr, 34% on Sn and 23% on S (13% on S2); and the lowest mode of the waves that double the cell, at q = (0, 1/2, 0), is 20 cm⁻¹, moving the atoms mostly along a, with 39% of its kinetic energy on Sn, 37% on Sr and 23% on S (13% on S2 and 11% on S1). Under 40 cm⁻¹ the fit can be off by tens of cm⁻¹, and can hide a weak instability. A mode can be low because its atoms are heavy, so these shares needn't show which atom is held most loosely.", "A separate calculation of its harmonic spectrum, by frozen waves, found no imaginary mode at its own wavevectors."]}, "run_times": {"this_property": ["Drawing of randomly displaced supercells: 1 s on 4 vCPUs (AMD EPYC).", "r²SCAN+rVV10 single point, 90 runs: from 8 s (64 atoms, 4 k-points) to 33 s (80 atoms, 2×2×2 k-mesh) on 16 vCPUs, summing to 26 min.", "r²SCAN DFPT permittivity and Born charges with their ground state (16 atoms, 48 k-points, 256-point k-mesh for the density and further k-points of its own for the field's response): 3.2 min on 16 vCPUs (AMD EPYC).", "phono3py and FourPhonon, phonon Boltzmann transport with three-phonon scattering and randomly sampled four-phonon processes, after a fit of force constants to given forces (16 atoms, 405 three-phonon q-points): 3.7 min on 16 vCPUs (Intel Xeon).", "Together these used 8.7 vCPU-hours."]}}